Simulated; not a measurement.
{"formula": "SrSnF4", "space_group": "P4/nmm", "property": "Seebeck coefficient against doping and temperature", "of": {"carriers": "electrons"}, "method": {"name": "Boltzmann equation at a constant relaxation time, on HSE06's bands with spin–orbit coupling, as our own script fitted them to its levels and r²SCAN's", "program": "The DFT code and BoltzTraP2 26.3.1", "known_error": "In our only tests with gaps over 1 eV in r²SCAN, on three oxides and TiCoSb, whose gaps reach 2.2 eV, it fell short of all 14 measured coefficients, typically by a third. Our checks add no k-points between the lines that a note describes, so a value can occasionally be off by several times what they show, above all where many bands cross near an edge, as in a supercell."}, "notes": ["Each mass is that of one parabolic band with as many electrons and the same conductivity or Seebeck coefficient.", "While one sign of carrier conducts, the coefficient depends on how the relaxation time changes with energy, and not on its length. The second set of values has scattering in proportion to the density of states, which in doped crystals missed measurements by more, nearly always falling short, and sometimes had the wrong sign.", "The highest power factor is sought among the dopings of 10¹⁷ to 10²¹ per cm³ that give the coefficient the carriers' own sign, and leave the Fermi level within 0.5 eV of the gap.", "Doping only moves the Fermi level in the static crystal's bands, which is crude at 10²¹ per cm³. Phonon drag and polarons are left out, and whether the crystal can be so doped or so heated isn't calculated.", "The remaining notes are on the crystal's structure and ground state.", "The gap of a halide in r²SCAN+rVV10 is typically 25 to 35% too narrow, by our tests."], "caution": "Some of these results are doubtful; see the notes after them.", "structure": {"origin_choice": 2, "cell": {"a": 4.232, "c": 10.268}, "sites": [["Sr", "2c", 0.25, 0.25, 0.1224], ["Sn", "2c", 0.25, 0.25, 0.628], ["F", "2a", 0.75, 0.25, 0], ["F", "2c", 0.25, 0.25, 0.8291], ["F", "4f", 0.75, 0.25, 0.303]], "relaxed_in": "r²SCAN+rVV10", "starting_structure": "a calculated one from the Materials Cloud three-dimensional crystals database, as copied in the data set Massive Atomic Diversity"}, "values": {"net_doping_per_cm3": [1e+18, 1e+19, 1e+20, 1e+21], "seebeck_coefficient_microvolt_per_K": {"300 K": [-573, -374, -178, -30], "600 K": [-634, -435, -237, -59], "900 K": [-669, -470, -272, -85]}, "seebeck_coefficient_with_scattering_by_density_of_states_microvolt_per_K": {"300 K": [-565, -367, -174, -26], "600 K": [-628, -430, -232, -52], "900 K": [-661, -463, -264, -72]}, "seebeck_coefficient_by_axis_microvolt_per_K": {"a": {"300 K": [-573, -375, -178, -30], "600 K": [-634, -435, -237, -59], "900 K": [-669, -470, -272, -85]}, "c": {"300 K": [null, null, null, null], "600 K": [null, null, null, null], "900 K": [null, null, null, null]}}, "conductivity_over_relaxation_time_1e18_per_ohm_m_s": {"300 K": [0.04, 0.4, 4.0, 38], "600 K": [0.04, 0.4, 4.0, 38], "900 K": [0.039, 0.39, 3.9, 37]}, "conductivity_over_relaxation_time_by_axis_1e18_per_ohm_m_s": {"a": {"300 K": [0.06, 0.6, 6.0, 58], "600 K": [0.06, 0.6, 6.0, 57], "900 K": [0.059, 0.59, 5.9, 56]}, "c": {"300 K": [null, null, null, null], "600 K": [null, null, null, null], "900 K": [null, null, null, null]}}, "fermi_level_above_the_conduction_band_bottom_eV": {"300 K": [-0.11, -0.05, 0.02, 0.24], "600 K": [-0.27, -0.15, -0.02, 0.24], "900 K": [-0.44, -0.26, -0.07, 0.24]}, "conductivity_mass_in_electron_masses": {"300 K": [0.71, 0.71, 0.71, 0.73], "600 K": [0.71, 0.71, 0.71, 0.74], "900 K": [0.72, 0.72, 0.72, 0.76]}, "seebeck_mass_in_electron_masses": {"300 K": [1.8, 1.8, 1.7, 0.99], "600 K": [1.5, 1.5, 1.4, 1.0], "900 K": [1.3, 1.3, 1.3, 0.99]}, "highest_power_factor_over_relaxation_time_1e10_W_per_m_K2_s": {"300 K": 13, "600 K": 25, "900 K": 37}, "doping_at_that_power_factor_per_cm3": {"300 K": 1e+20, "600 K": 2e+20, "900 K": 3e+20}, "seebeck_coefficient_at_that_power_factor_microvolt_per_K": {"300 K": -165, "600 K": -169, "900 K": -168}, "gap_of_these_bands_eV": 4.27}, "ground_state": {"method": "r²SCAN+rVV10", "program": "dft", "energy_above_hull_meV_per_atom": 15, "magnetic_order": "none"}, "notes_on_the_results": {"notes": ["The bands are r²SCAN's, corrected by a fit to HSE06's own levels at 47 k-points. Near the edges the fit misses a point that is left out of it by about 1 meV, on average.", "The bands have a gap of 4.27 eV, against a gap of 3.71 eV in r²SCAN with spin–orbit coupling.", "Within 0.3 eV of their bottom, the conduction bands have minima at M (one valley, shared by 2 bands). Valleys with a barrier of under 15 meV between them count as one. Where two bands cross, the interpolation can make the crossing look like a valley.", "The sums count the calculated bands' states within 1.2 eV of the band edges, with BoltzTraP2's limit on the Fermi function's argument (fd._FD_XMAX) set to 60. For the second set, our script finds the mean squared velocity at each energy in bins of 0.005 meV, on up to eight randomly shifted k-meshes.", "BoltzTraP2 interpolated the bands from 666 k-points that symmetry leaves distinct, and misses further points near the edges by about 1 meV. The crystal's lattice planes lie up to 10.3 Å apart, so each k-point near a band edge was put on a line of 16 across the zone, at right angles to those planes. As a check, the sums were repeated with lines of half as many, and with a Fourier series that is smoother from one line to the next, each time with other random shifts. That changes the given tables of Seebeck coefficients and conductivities by 5% or less, with a coefficient's size taken as at least 86 μV/K and at most 500. Any that it changes by over 5%, or doesn't give, is null, as is an axis's coefficient wherever its conductivity is. So is any mass or power factor that rests on one, or itself changes by over 10%, or whose best doping isn't settled. The values along an axis are null wherever it conducts under 2% as well as the best, since the fit's errors of a few meV can exceed the bands' own dispersion along it.", "The values without an axis are for grains of all orientations side by side. It can conduct under 5% as well along c as it does at best, so the coefficient there is of little use.", "The remaining notes are on the crystal's structure and ground state.", "Learned potentials relaxed some other structures of this formula and put them higher, and DFT didn't calculate them, so one may still be lower."]}, "run_times": {"this_property": ["r²SCAN single point, 2 runs (12 atoms): 9 s (64 k-points) and 14 s (196 k-points) on 4 vCPUs (AMD EPYC).", "r²SCAN single point with band energies, 4 runs (12 atoms, 64 k-points): from 7 s (bands at 21 k-points) to 15 s (bands at 60 k-points) on 4 vCPUs (AMD EPYC), summing to 40 s.", "r²SCAN+SOC single point with band energies, 7 runs (12 atoms, 64 k-points): from 13 s (bands at 30 k-points) to 66 s (bands at 113 k-points) on 16 vCPUs, summing to 5.3 min.", "r²SCAN+SOC single point with band energies, 2 runs (12 atoms, 64 k-points): 23 s (bands at 4 k-points) and 26 s (bands at 6 k-points) on 4 vCPUs (AMD EPYC).", "Gaussian-process model of a hybrid's correction to the bands, 3 runs: 1 to 2 s each on 4 vCPUs (Intel Xeon), summing to 4 s.", "HSE06+SOC single point with band energies, 2 runs (12 atoms, 18 k-points, light settings): 99 s (bands at 18 k-points) and 2.2 min (bands at 23 k-points) on 16 vCPUs (AMD EPYC).", "BoltzTraP2, band interpolation and Boltzmann transport, 3 runs (12 atoms, 4 bands): from 8 s (666 irreducible k-points) to 10 s (360 irreducible k-points) on 4 vCPUs (AMD EPYC), summing to 27 s.", "BoltzTraP2, band interpolation and search for valleys (12 atoms, 4 bands, 219 irreducible k-points): 3 s on 4 vCPUs (AMD EPYC).", "Together these used 2.6 vCPU-hours."]}}